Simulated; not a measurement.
{"formula": "Fr3TlAs", "space_group": "Cmcm", "property": "optical response and colour of a metal", "method": {"name": "r²SCAN+rVV10", "program": "dft", "known_error": "In our tests on 21 metals, its reflectance near 633 nm missed the measured one by 4 percentage points in the median, but by 19 to 28 in copper, TiN and AuAl₂, and in an earlier test by 38 in VN."}, "notes": ["The spectrum is that of independent particles, without local fields or spin–orbit coupling. The free electrons' damping isn't calculated, but taken as 0.1 eV. The transitions between bands are smeared by 0.1 eV, and their lifetimes, which would smooth peaks and dips, are left out.", "A reflectance is a flat surface's at normal incidence, and the colour is that of its mirror reflection in daylight. They and ε are means over polarisations. The film is free-standing and has that mean ε, and the sunlight is AM1.5G. The sphere is far smaller than the wavelength, and a value for a range is a mean over photon energy. The dip is the lowest clear local minimum from 390 to 750 nm, and its place is only rough.", "The lowest plasmon is taken as the first energy at which ε₁ rises through zero with an ε₂ under 2, or under 5 if that zero is sharp. The strongest peak of energy loss can lie far higher.", "The remaining notes are on the crystal's structure and ground state.", "Nearly all the compounds of Fr from which the hull is built are copies of like elements' compounds, so a missing competing phase is likelier than usual."], "values": {"unscreened_plasma_energy_of_free_electrons_eV": 1.84, "least_unscreened_plasma_energy_over_polarisations_eV": 1.27, "polarisation_of_plasmon_and_onset": "along c", "lowest_plasmon_eV": 4.52, "interband_onset_eV": null, "width_of_clear_window_above_plasmon_eV": 0.0, "reflectance_percent": {"450 nm": 32, "550 nm": 26, "633 nm": 28, "650 nm": 29}, "permittivity_at_633_nm": {"ε1": 3.4, "ε2": 6.4}, "dip_in_reflectance": {"wavelength_nm": 580, "reflectance_percent": 25}, "interband_ε2": {"0.5 eV": 4.3, "0.75 eV": 5.2, "1 eV": 5.2, "1.25 eV": 5.9, "1.5 eV": 6.5, "2 eV": 6.1, "3 eV": 6.1, "5 eV": 2.2}, "colour_CIELAB": {"L*": 58, "a*": 3, "b*": -8, "C*": 8}, "sunlight_absorbed_by_an_opaque_piece_percent": 70, "daylight_through_a_10_nm_film_percent": 55, "width_of_hyperbolic_range_eV": 0.34, "absorption_of_a_small_sphere_in_water_um2_per_um3": {"400 to 700 nm": 18, "700 to 1350 nm": 8.5}, "mean_interband_ε2_from_800_to_2500_nm": 5.4}, "structure": {"cell": {"a": 11.279, "b": 15.868, "c": 5.681}, "sites": [["Fr", "4c", 0, 0.1242, 0.25], ["Fr", "8g", 0.1997, 0.3469, 0.25], ["Tl", "4c", 0, 0.5531, 0.25], ["As", "4c", 0, 0.7286, 0.25]], "relaxed_in": "r²SCAN+rVV10", "starting_structure": "a guess, made by putting other elements into another crystal's structure, with its cell estimated from like compounds, by learned potentials and a fit to DFT's volumes"}, "ground_state": {"method": "r²SCAN+rVV10", "program": "dft", "energy_above_hull_meV_per_atom": 39, "magnetic_order": "none"}, "notes_on_the_results": {"notes": ["The free electrons' plasma energy is 1.84 eV (1.5 along a, 1.3 along b and 2.5 along c). The plasmon is given for light polarised along c, where the crystal conducts best. That polarisation's ε₁ first rises through zero at 0.95 eV, but with an ε₂ of 4.2 that is too damped to count as a plasmon. With such a loss a zero counts only if its width is under a fifth of its energy, and this one's width is 0.50 eV. The lowest zero that is sharp, or has little loss, is the plasmon at 4.52 eV. By axis, the lowest plasmons are: none under 8 eV (a zero at 0.55 eV is too damped) along a, 5.30 eV (a zero at 0.34 eV is too damped) along b and 4.52 eV (a zero at 0.95 eV is too damped) along c.", "Up to 8 eV, the mean ε₂ of the transitions between bands has local peaks of 7.2 at 1.8 eV and 8.0 at 2.7 eV. For light polarised along c, the ε₂ of the transitions between bands is already over 1 at 0.3 eV, the lowest energy that is looked at, so no onset is given. It is over 1 at the plasmon, so no clear window, in which it would stay under 1, opens there.", "At 633 nm, by axis, ε is 4.5 + 4.1i along a, 3.7 + 10i along b and 1.9 + 4.7i along c. Depending on the polarisation, it reflects 21% along a, 38% along b and 24% along c, a contrast of 17 points.", "Between 0.5 and 5 eV, a small sphere of it in water absorbs with its most prominent peak at 4.36 eV, where its cross-section for each volume is 79 μm² per μm³ and ε is −1.7 + 2.5i for the polarisation that absorbs most. The sphere's plasmon needs ε₁ near −3.5 and a small ε₂.", "From 0.47 eV to 0.81 eV the crystal is hyperbolic: ε₁ is negative for one polarisation and positive for another, and in both larger in size than ε₂. The loss matters least at 0.64 eV, where ε is 2.1 + 6.8i along a, 11 + 5.3i along b and −12 + 5.1i along c. Its lower end is set by the positive ε₁, and just beyond it ε is 5.8 + 5.9i along b. Its upper end is set by the negative ε₁, and just beyond it ε is −3.4 + 3.7i along c."]}, "run_times": {"this_property": ["r²SCAN+rVV10 single point with independent-particle optics (10 atoms, 120 k-points, 130 empty bands, k·p interpolation between the k-points): 25 min on 16 vCPUs (Intel Xeon)."]}}